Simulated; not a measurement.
{"formula": "Zr3NiRhAuAl3", "space_group": "P-6", "property": "Mössbauer parameters", "of": {"nucleus": "197Au"}, "method": {"name": "r²SCAN", "program": "dft", "known_error": "Those of linear gold(I) were 11 to 38% too small, and those of square-planar gold(III) up to 1.9 mm/s off, most of all where the measured one is near zero."}, "notes": ["Spin–orbit coupling is left out, which can move the gradients at and beside Au. In our tests it moved some heavy elements' by next to nothing, and Bi's in Bi₂Se₃ by over half.", "The line was fitted to shifts from −1.47 to +2.45 mm/s, so one outside that range may be further off."], "values": {"sites": {"Au": {"isomer_shift_mm_per_s": null, "quadrupole_splitting_mm_per_s": 2.27, "Vzz_1e21_V_per_m2": 21.4, "asymmetry": 0, "Vzz_axis": "along c"}}}, "structure": {"cell": {"a": 7.113, "c": 3.535}, "sites": [["Zr", "3j", 0.0168, 0.4057, 0], ["Ni", "1a", 0, 0, 0], ["Rh", "1d", "1/3", "2/3", 0.5], ["Au", "1f", "2/3", "1/3", 0.5], ["Al", "3k", 0.2439, 0.2406, 0.5]], "relaxed_in": "r²SCAN", "starting_structure": "a calculated one from the Open Quantum Materials Database"}, "ground_state": {"method": "r²SCAN", "program": "dft", "energy_above_hull_meV_per_atom": 5, "magnetic_order": "none"}, "notes_on_the_results": {"notes": ["The parameters are for atoms at rest. Velocities are for the γ ray of 77.3 keV. The splitting has the sign of eQVzz, for the ground level's tabulated quadrupole moment Q of +547 mb (Stone, IAEA, INDC(NDS)-0833, 2021).", "At Au the isomer shift comes out as +5.81 mm/s.", "By Löwdin's projections in the DFT code, Au's d orbitals hold 9.48 electrons, and dxy + dx²−y² − (dxz + dyz)/2 − dz² is −0.03, with z along the axis of Vzz. These counts move charge from anions to cations, so they compare only between sites with like neighbours, and to about 0.03 electron. A positive imbalance makes Vzz more positive, but uneven p orbitals, which aren't counted, often outweigh it.", "The isomer shift is against a source in Pt, from the density at the nucleus by a straight line that is fitted to the measured shifts of 12 sites. It misses those by nearly a fifth of their range, so the shift isn't given as a value."]}, "run_times": {"this_property": ["r²SCAN single point with electric field gradients (9 atoms, 3,312 k-points): 4.0 min on 4 vCPUs (Intel Xeon).", "r²SCAN single point with electric field gradients on a coarser k-mesh as a check (9 atoms, 1,458 k-points): 48 s on 4 vCPUs (Intel Xeon).", "r²SCAN single point (9 atoms, 686 k-points): 42 s on 4 vCPUs (AMD EPYC).", "Together these used 22 vCPU-minutes."]}}